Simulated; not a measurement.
{"material": "amorphous Sr₀.₆B₀.₄O₀.₇₃N₀.₃₁ on GaSb", "family": "amorphous insulators on silicon, germanium and other cubic channels", "design": {"channel": "GaSb", "host": "Sr", "guest": "B", "share": 0.4, "nitrogen": 0.3}, "what": "one cell of amorphous Sr₀.₆B₀.₄O₀.₇₃N₀.₃₁", "formula": "Sr34B23N17O43", "method": "Quenched from the melt with the learned potential PET-MAD, which also gave the vibrations, and relaxed with its cell in r²SCAN (our DFT code). The gap with vibrations is from one snapshot, so its difference from the gap at rest is noisy. A gap is at Γ. It passes over one filled level for every 20 anions, and up to as many empty ones that are spread over fewer than ten atoms. The optical permittivity is from r²SCAN in VASP.", "check_against_measurements": {"summary": "This method failed its check, against internal photoemission from one group on 12 channels and photoemission from seven groups on silicon. Between channels, a change in the insulator's conduction edge over the channel's valence edge was 0.68 eV off (root mean square), where 0.5 was allowed and predicting no change gives 0.70. A change of insulator was 0.69 eV off for electrons, against 0.64, and 0.87 for holes, against 0.92. Without silica, both were about twice as far off as predicting no change. Against internal photoemission, the conduction edges of insulators other than silica lay 0.5 eV too low on silicon, on average, and 0.5 eV too high on germanium. Barriers for holes were 0.7 eV too high on average, and Al₂O₃'s and HfO₂'s on silicon 0.9 to 2.3 eV too high. Nine of the alloy channels weren't compared, SiGe among them. The channel's gap, which the barrier for electrons subtracts, is unchecked, as are the density, the permittivity and the bonds.", "properties": {}}, "caveats": ["By our own rule, a cell is partly crystallised if its cations' strongest Bragg peak is over half a perfect crystal's. Glassy ones have 0.15 to 0.4 of it, and some lie between.", "The hybrid's gaps of these glasses can miss those of real films by about 2 eV either way. Silica's is 9.9 eV against a measured 8.9 (Afanas'ev and Stesmans, 2000)."], "quench_ps": 13.8, "partly_crystallised": false, "density_g_cm3": 3.408, "optical_permittivity_zz": 2.843, "gap_ev": {"r2scan": 2.648, "hse06": 3.425, "dielectric_dependent_pbe0": 4.904, "dielectric_dependent_pbe0_with_vibrations": 4.661}, "cations": {"B": {"anions_around": 2.435, "median_bond_angstrom": 1.362}, "Sr": {"anions_around": 5.853, "median_bond_angstrom": 2.567}}, "largest_force_left_ev_angstrom": 0.202, "structure_from_learned_potential": {"lattice_angstrom": [[12.77, 0.0, 0.0], [0.0, 12.77, 0.0], [0.0, 0.0, 12.77]], "sites_fractional": [["O", 0.6728, 0.7048, 0.4096], ["B", 0.1644, 0.7747, 0.9219], ["O", 0.5864, 0.7953, 0.9242], ["O", 0.6768, 0.55, 0.9129], ["B", 0.8389, 0.4356, 0.3702], ["O", 0.9364, 0.4817, 0.3722], ["B", 0.3805, 0.3872, 0.9579], ["Sr", 0.8719, 0.444, 0.9054], ["O", 0.5729, 0.6492, 0.5575], ["B", 0.3325, 0.3595, 0.2162], ["Sr", 0.6616, 0.8666, 0.3153], ["O", 0.3715, 0.0868, 0.1331], ["N", 0.5306, 0.3912, 0.4521], ["Sr", 0.4996, 0.5965, 0.9681], ["O", 0.728, 0.8279, 0.6987], ["O", 0.9038, 0.6478, 0.1464], ["N", 0.6047, 0.7924, 0.1189], ["O", 0.8807, 0.4737, 0.0932], ["Sr", 0.0733, 0.0737, 0.1472], ["Sr", 0.9759, 0.3653, 0.5473], ["O", 0.0512, 0.5261, 0.1576], ["O", 0.4238, 0.2971, 0.9458], ["O", 0.5934, 0.5002, 0.1804], ["O", 0.4499, 0.6533, 0.7888], ["N", 0.7023, 0.3585, 0.8947], ["B", 0.3065, 0.0475, 0.4663], ["Sr", 0.9658, 0.3405, 0.1984], ["Sr", 0.1182, 0.8698, 0.4035], ["B", 0.4562, 0.3666, 0.5179], ["B", 0.0163, 0.2099, 0.3764], ["Sr", 0.6039, 0.2891, 0.0419], ["Sr", 0.1228, 0.4973, 0.3421], ["O", 0.2206, 0.1972, 0.1059], ["B", 0.9484, 0.2067, 0.996], ["Sr", 0.7981, 0.1398, 0.3484], ["Sr", 0.6957, 0.2072, 0.7792], ["N", 0.259, 0.5814, 0.6355], ["B", 0.6032, 0.7286, 0.4902], ["O", 0.1024, 0.8305, 0.597], ["Sr", 0.0865, 0.6628, 0.7002], ["O", 0.6367, 0.0379, 0.3784], ["N", 0.1602, 0.7519, 0.0211], ["O", 0.829, 0.335, 0.3304], ["Sr", 0.853, 0.6496, 0.4641], ["N", 0.9297, 0.8168, 0.3558], ["Sr", 0.6887, 0.4293, 0.5901], ["O", 0.3848, 0.3477, 0.5871], ["B", 0.886, 0.8935, 0.3046], ["N", 0.2246, 0.1272, 0.8369], ["B", 0.2118, 0.0377, 0.9114], ["Sr", 0.044, 0.7594, 0.1835], ["Sr", 0.7369, 0.0568, 0.0895], ["O", 0.1349, 0.9225, 0.2241], ["O", 0.1205, 0.0184, 0.9614], ["N", 0.3779, 0.2695, 0.1942], ["Sr", 0.2303, 0.2496, 0.5147], ["B", 0.6563, 0.4513, 0.8583], ["O", 0.6176, 0.1173, 0.9583], ["O", 0.1767, 0.7931, 0.8225], ["O", 0.9696, 0.1752, 0.4669], ["O", 0.375, 0.673, 0.3968], ["O", 0.8156, 0.2913, 0.6337], ["B", 0.2858, 0.6805, 0.3505], ["Sr", 0.4991, 0.1291, 0.2799], ["O", 0.9651, 0.5533, 0.5943], ["N", 0.5255, 0.0597, 0.7367], ["O", 0.2993, 0.9749, 0.9254], ["Sr", 0.9474, 0.9769, 0.8833], ["Sr", 0.5404, 0.0063, 0.5313], ["O", 0.9952, 0.2958, 0.9764], ["B", 0.2185, 0.5086, 0.577], ["Sr", 0.278, 0.9041, 0.1095], ["B", 0.9473, 0.5516, 0.1324], ["N", 0.4047, 0.7357, 0.0903], ["N", 0.9108, 0.1184, 0.0287], ["O", 0.5917, 0.4623, 0.7683], ["Sr", 0.537, 0.5705, 0.357], ["O", 0.1734, 0.4377, 0.5201], ["O", 0.833, 0.9641, 0.2533], ["B", 0.8938, 0.5647, 0.677], ["Sr", 0.9305, 0.1308, 0.6485], ["B", 0.015, 0.8708, 0.6463], ["Sr", 0.3907, 0.8083, 0.8692], ["O", 0.9847, 0.1688, 0.2812], ["N", 0.3885, 0.1028, 0.4424], ["O", 0.2192, 0.0067, 0.4982], ["Sr", 0.6446, 0.3616, 0.2929], ["O", 0.5549, 0.8245, 0.4896], ["N", 0.4, 0.8983, 0.6926], ["N", 0.1933, 0.6855, 0.3054], ["O", 0.752, 0.4854, 0.4092], ["O", 0.7899, 0.5781, 0.6513], ["O", 0.9333, 0.5653, 0.7769], ["O", 0.2867, 0.4455, 0.2372], ["B", 0.824, 0.82, 0.675], ["B", 0.4593, 0.9804, 0.7199], ["B", 0.5013, 0.7652, 0.1104], ["Sr", 0.3998, 0.4829, 0.7392], ["N", 0.3275, 0.4746, 0.9596], ["Sr", 0.2136, 0.9588, 0.6911], ["O", 0.818, 0.0634, 0.7852], ["O", 0.7332, 0.8835, 0.0025], ["N", 0.9217, 0.8061, 0.6484], ["N", 0.1185, 0.2199, 0.6818], ["O", 0.0865, 0.2935, 0.3786], ["B", 0.1682, 0.1742, 0.759], ["B", 0.6442, 0.8249, 0.0123], ["O", 0.0214, 0.9639, 0.7004], ["Sr", 0.6691, 0.9596, 0.834], ["B", 0.3208, 0.181, 0.1431], ["Sr", 0.7274, 0.6003, 0.1022], ["Sr", 0.2483, 0.5984, 0.109], ["Sr", 0.4371, 0.1095, 0.9142], ["Sr", 0.4025, 0.7255, 0.5961], ["Sr", 0.6409, 0.6592, 0.7497], ["Sr", 0.1848, 0.2873, 0.9536], ["O", 0.6663, 0.1992, 0.2019]]}, "structure_after_r2scan": {"lattice_angstrom": [[12.757, 0.398, 0.123], [0.398, 13.41, 0.415], [0.123, 0.415, 11.854]], "sites_fractional": [["O", 0.652, 0.6527, 0.3789], ["B", 0.1721, 0.7767, 0.9011], ["O", 0.6053, 0.8029, 0.9111], ["O", 0.6953, 0.5478, 0.8954], ["B", 0.8644, 0.4106, 0.3451], ["O", 0.9637, 0.4424, 0.3566], ["B", 0.3568, 0.389, 0.9476], ["Sr", 0.8864, 0.4222, 0.8615], ["O", 0.5796, 0.6226, 0.5661], ["B", 0.3332, 0.3871, 0.2219], ["Sr", 0.6582, 0.8238, 0.276], ["O", 0.3138, 0.1316, 0.1264], ["N", 0.5323, 0.4113, 0.4745], ["Sr", 0.5181, 0.58, 0.9876], ["O", 0.7521, 0.8412, 0.7093], ["O", 0.8938, 0.6139, 0.1755], ["N", 0.5877, 0.7428, 0.1115], ["O", 0.9482, 0.4888, 0.0451], ["Sr", 0.1039, 0.0881, 0.1554], ["Sr", 0.9889, 0.3733, 0.5664], ["O", 0.0725, 0.5489, 0.1668], ["O", 0.3604, 0.2973, 0.9198], ["O", 0.5784, 0.4688, 0.1736], ["O", 0.4719, 0.657, 0.7912], ["N", 0.7153, 0.3695, 0.9568], ["B", 0.2945, 0.0363, 0.4442], ["Sr", 0.0304, 0.3544, 0.1821], ["Sr", 0.0842, 0.8617, 0.4007], ["B", 0.4659, 0.3723, 0.5474], ["B", 0.0241, 0.2213, 0.3991], ["Sr", 0.5647, 0.302, 0.0667], ["Sr", 0.1178, 0.5396, 0.372], ["O", 0.1862, 0.2679, 0.0999], ["B", 0.929, 0.1968, 0.0238], ["Sr", 0.8378, 0.1681, 0.2881], ["Sr", 0.704, 0.2315, 0.8267], ["N", 0.2669, 0.5864, 0.633], ["B", 0.6073, 0.6882, 0.4773], ["O", 0.0811, 0.8472, 0.6079], ["Sr", 0.0931, 0.6745, 0.6975], ["O", 0.5629, 0.9782, 0.2878], ["N", 0.136, 0.7567, 0.003], ["O", 0.838, 0.36, 0.2522], ["Sr", 0.8431, 0.6226, 0.3967], ["N", 0.89, 0.8055, 0.3402], ["Sr", 0.6969, 0.4518, 0.6025], ["O", 0.4005, 0.3417, 0.6245], ["B", 0.8546, 0.8991, 0.3273], ["N", 0.2309, 0.1011, 0.8119], ["B", 0.2208, 0.0258, 0.9082], ["Sr", 0.0084, 0.7613, 0.1682], ["Sr", 0.6891, 0.0514, 0.1283], ["O", 0.0897, 0.9186, 0.2098], ["O", 0.1306, 0.0195, 0.9697], ["N", 0.3569, 0.2969, 0.1869], ["Sr", 0.2602, 0.2549, 0.5353], ["B", 0.6694, 0.4462, 0.8828], ["O", 0.5918, 0.138, 0.9747], ["O", 0.2137, 0.7914, 0.8013], ["O", 0.9349, 0.2091, 0.4669], ["O", 0.3661, 0.6965, 0.3862], ["O", 0.8379, 0.3234, 0.698], ["B", 0.2747, 0.7053, 0.3414], ["Sr", 0.4593, 0.1284, 0.264], ["O", 0.9916, 0.6001, 0.5319], ["N", 0.5198, 0.0409, 0.7361], ["O", 0.3095, 0.9649, 0.9333], ["Sr", 0.9536, 0.9865, 0.9125], ["Sr", 0.5352, 0.9647, 0.4901], ["O", 0.9792, 0.2712, 0.9766], ["B", 0.23, 0.5095, 0.5887], ["Sr", 0.2458, 0.8728, 0.1129], ["B", 0.9706, 0.5532, 0.1263], ["N", 0.3855, 0.7209, 0.0869], ["N", 0.8924, 0.1183, 0.0786], ["O", 0.602, 0.4321, 0.7931], ["Sr", 0.4951, 0.5607, 0.3261], ["O", 0.1891, 0.4376, 0.5401], ["O", 0.8089, 0.987, 0.3109], ["B", 0.9243, 0.5754, 0.6239], ["Sr", 0.9262, 0.1513, 0.6674], ["B", 0.02, 0.8924, 0.6885], ["Sr", 0.4123, 0.8105, 0.8674], ["O", 0.0224, 0.1903, 0.2902], ["N", 0.3665, 0.1008, 0.4512], ["O", 0.2239, 0.971, 0.4504], ["Sr", 0.6489, 0.3521, 0.3234], ["O", 0.5815, 0.7892, 0.4819], ["N", 0.4141, 0.8926, 0.6637], ["N", 0.1806, 0.7116, 0.2976], ["O", 0.7884, 0.4358, 0.4232], ["O", 0.8175, 0.5894, 0.6149], ["O", 0.9734, 0.5325, 0.7199], ["O", 0.3094, 0.4736, 0.2575], ["B", 0.8491, 0.8346, 0.7304], ["B", 0.4634, 0.9685, 0.7039], ["B", 0.4824, 0.7403, 0.1086], ["Sr", 0.4235, 0.497, 0.7437], ["N", 0.3507, 0.485, 0.9595], ["Sr", 0.2254, 0.9536, 0.6677], ["O", 0.8163, 0.0777, 0.8115], ["O", 0.7008, 0.8818, 0.0503], ["N", 0.9483, 0.8308, 0.7592], ["N", 0.1073, 0.2374, 0.7009], ["O", 0.1054, 0.2725, 0.4326], ["B", 0.1624, 0.1623, 0.7515], ["B", 0.6346, 0.8111, 0.021], ["O", 0.0328, 0.9886, 0.7138], ["Sr", 0.6725, 0.9716, 0.8434], ["B", 0.2839, 0.2303, 0.1353], ["Sr", 0.7562, 0.5038, 0.0988], ["Sr", 0.2402, 0.5994, 0.0899], ["Sr", 0.4223, 0.1162, 0.901], ["Sr", 0.4106, 0.7216, 0.5938], ["Sr", 0.6582, 0.682, 0.745], ["Sr", 0.1609, 0.2957, 0.9036], ["O", 0.6377, 0.2027, 0.2321]]}, "run_times": ["r²SCAN and HSE06 on the channel's crystal in our DFT code (8 atoms): 64 s on 16 vCPUs (AMD EPYC).", "melt, quench and vibrations of the glass with PET-MAD, 6 runs (117 atoms): 957 to 3,078 s each on 4 vCPUs (AMD EPYC, Intel Xeon).", "r²SCAN relaxation of the glass in our DFT code, 6 runs (117 atoms): 251 to 1,300 s each on 16 vCPUs (AMD EPYC, Intel Xeon).", "levels of the glass in our DFT code, once with HSE06 and twice with dielectric-dependent PBE0, 6 runs (117 atoms): 230 to 487 s each on 16 vCPUs (AMD EPYC, Intel Xeon).", "melt and quench of the insulator on the channel with PET-MAD, 10 runs (272 atoms): 615 to 1,948 s each on 16 vCPUs (AMD EPYC, Intel Xeon).", "r²SCAN relaxation of the stack in our DFT code, 10 runs (272 atoms): 519 to 1,166 s each on 16 vCPUs (AMD EPYC, Intel Xeon)."]}